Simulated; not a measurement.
{"formula": "NiPd6Au2", "space_group": "C2/m", "property": "band gap", "method": {"name": "HSE06, without phonons or spin–orbit coupling", "program": "dft", "known_error": "In our tests HSE06 closed several narrow gaps, of up to 0.3 eV, and an optical one of 0.75 eV. A zero can also be false where the real crystal has a lower symmetry."}, "notes": ["The remaining notes are on the crystal's structure and ground state.", "r²SCAN can give a metal moments that are too large, or that the real one lacks, and can choose the wrong order."], "values": {"band_gap_eV": 0.0}, "structure": {"cell": {"a": 8.841, "b": 3.942, "c": 8.317, "beta": 109.47}, "sites": [["Ni", "2a", 0, 0, 0], ["Pd", "4i", 0.0061, 0, 0.6815], ["Pd", "4i", 0.3261, 0, 0.1067], ["Pd", "4i", 0.3456, 0, 0.7918], ["Au", "4i", 0.3324, 0, 0.4419]], "relaxed_in": "r²SCAN", "starting_structure": "a calculated one from the Alexandria database"}, "ground_state": {"method": "r²SCAN", "program": "dft", "energy_above_hull_meV_per_atom": 21, "band_gap_eV": 0.0, "band_gap_with_spin_orbit_eV": 0.0, "magnetic_order": "ferromagnetic"}, "notes_on_the_results": {"notes": ["Neither spin has a gap at the Fermi level in HSE06."]}, "run_times": {"this_property": ["HSE06 single point with band energies (9 atoms, 144 k-points, bands at 14 k-points, spin-polarised): 2.2 min on 16 vCPUs (Intel Xeon).", "HSE06 single point (9 atoms, 144 k-points, spin-polarised): 1.9 min on 16 vCPUs (AMD EPYC).", "Together these used 66 vCPU-minutes."]}}